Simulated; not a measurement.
{"formula": "TmHIBr", "space_group": "R3m", "property": "relaxed structure and formation energy", "method": {"name": "r²SCAN+rVV10", "program": "our DFT code", "known_error": "On layered crystals in our tests, it missed measured formation enthalpies by 0.08 eV per atom and volumes by 1.9% on average. Its competing phases and elements may have used any of our builds. Put on one zero, their energies agreed within 0.13 meV per atom in nine of ten, but about one magnetic run in fifty ended in another state."}, "notes": ["A learned potential took the relaxation's first steps, and DFT finished it. No distortion of lower symmetry was looked for, except any that an order of spins or orbitals brings, so the crystal may be unstable against one.", "The values with spin–orbit coupling rest on a further run, with no atom moved. All the others leave it out. In our tests on six compounds, our DFT code and VASP differed by 0.01 eV per atom on average in the coupling's effect on the formation energy.", "The hull is built from a list of measured and predicted phases of these elements, in the same method. Most of those were relaxed by a learned potential and then loosely by DFT, which in a few left the potential's cell as it was.", "The formation energy leaves out zero-point energy, which matters with so much hydrogen.", "Our list of phases has no other structure of this formula, so none was compared.", "Tm is calculated as trivalent, with its 4f electrons held in the core, so their moment and levels are left out. Its PAW file is pslibrary's, regenerated with an added f projector that was set by agreement with VASP.", "Holding 4f in the core leaves false steps in formation energy from one lanthanide to the next. The energy above the hull mostly cancels these steps. A frozen 4f shell overstates the lanthanides' contraction. In our r²SCAN tests against measured cells, insulators' volumes were typically 2% too large with Pr or Nd and 1 to 2% too small with Dy to Tm, against 0.5% too large with Y, La or Lu. Tm's empty 4f level may really lie below the conduction band, and narrow the gap.", "The gap in r²SCAN+rVV10 is usually too narrow, unless a real 4f level lies inside it.", "With spin–orbit coupling a gap in r²SCAN+rVV10 is usually too narrow, so it needn't be nearer the real one than the gap without.", "Its values with spin–orbit coupling are our DFT code's without it, plus the changes that VASP finds in r²SCAN, since our DFT code can't add it with our PAW files that hold 4f electrons in the core."], "values": {"formation_energy_eV_per_atom": -1.541, "energy_above_hull_meV_per_atom": 9, "band_gap_eV": 3.59, "gap_is_direct": false, "least_direct_gap_eV": 3.84, "density_g_per_cm3": 6.71, "volume_Å3_per_atom": 23.31, "magnetic_order_without_4f_moments": "none", "formation_energy_with_spin_orbit_eV_per_atom": -1.529, "band_gap_with_spin_orbit_eV": 3.34, "least_direct_gap_with_spin_orbit_eV": 3.57, "dimensions_of_bonding": 2, "is_polar": true, "nearest_neighbours_Å": {"Tm–H": 2.21, "Tm–Br": 2.89, "H–I": 3.04}, "neighbours": {"Tm": "3 H at 2.21 Å, 3 Br at 2.89 Å and 3 I at 3.06 Å", "H": "3 Tm at 2.21 Å", "I": "3 H at 3.04 Å and 3 Tm at 3.06 Å", "Br": "3 Tm at 2.89 Å"}, "shortest_distances_of_other_pairs_Å": {"Tm–Tm": 3.83}, "lowest_mixture_of_other_formulas": [{"formula": "TmHBr2", "space_group": "P6_3/mmc", "share_of_atoms": 0.5, "formation_energy_eV_per_atom": -1.745, "structure_is_by_analogy": true}, {"formula": "TmHI2", "space_group": "P6_3/mmc", "share_of_atoms": 0.5, "formation_energy_eV_per_atom": -1.356, "structure_is_from": "OQMD"}], "energy_above_that_mixture_meV_per_atom": 9}, "structure": {"cell": {"a": 3.835, "c": 21.971}, "sites": [["Tm", "3a", 0, 0, 0], ["H", "3a", 0, 0, 0.3319], ["I", "3a", 0, 0, 0.5704], ["Br", "3a", 0, 0, 0.7509]], "relaxed_in": "r²SCAN+rVV10", "before_relaxation": {"source": "a calculated one from the Alexandria database", "space_group": "R3m", "cell": {"a": 3.869, "c": 23.67}, "sites": [["Tm", "3a", 0, 0, 0], ["H", "3a", 0, 0, 0.3318], ["I", "3a", 0, 0, 0.5769], ["Br", "3a", 0, 0, 0.7454]]}}, "notes_on_the_results": {"notes": ["Through its 3 H, 3 I and 3 Br, Tm shares faces with 6 Tm.", "The strongest bonds, judged by their lengths, form layers, and the shortest contact between those is I–Br at 4.02 Å.", "The formation energy is relative to hcp Tm (taken without spin, though weak 5d moments would lower that metal by about 25 meV per atom in r²SCAN with 4f frozen), H₂ molecules, solid I₂ and solid Br₂.", "No moments survive from a start with parallel spins.", "The band gap is indirect, from a point near k = (0.03, 0.03, 1.5) to a point near k = (0.2, 0.02, 0). The least direct gap lies at a point near k = (0.02, 0.01, 1.5). Here k is in the reciprocal axes of the conventional cell.", "In VASP's r²SCAN, the gap with spin–orbit coupling is 3.36 eV, against 3.62 eV without it. Its band edges weren't searched for again with spin–orbit coupling, so its gap with that may be too wide."]}, "run_times": {"relaxation_and_ground_state": ["The learned potential PET-OMat, first guess at the structure, which DFT may not use (4 atoms): 10 s on 4 vCPUs (AMD EPYC).", "Our DFT code, r²SCAN+rVV10 single point (4 atoms, 100 k-points, spin-polarised): 7 s on 4 vCPUs (Intel Xeon).", "Our DFT code, r²SCAN+rVV10 relaxation, 3 runs (4 atoms): from 8 s (108 k-points, 4 steps) to 19 s (400 k-points, 4 steps) on 4 vCPUs (Intel Xeon), summing to 39 s.", "Our DFT code, r²SCAN+rVV10 single point with band energies, 4 runs (4 atoms, 108 k-points): from 5 s (bands at 19 k-points) to 9 s (bands at 82 k-points) on 4 vCPUs (Intel Xeon), summing to 29 s."]}}